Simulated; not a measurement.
{"formula": "Ti2Pd3", "space_group": "Cmcm", "property": "plasma frequency and Fermi velocity", "method": {"name": "r²SCAN", "program": "The DFT code and BoltzTraP2 26.3.1", "known_error": "In our tests on 28 metals, its plasma frequencies missed the measured ones by 13% in the median and were mostly too high, most of all in the magnets Fe and FeSn, at 1.7 and 2.6 times the measured."}, "notes": ["BoltzTraP2 interpolated the bands from 1515 irreducible k-points. The sums over the Fermi surface are at 300 K, without spin–orbit coupling. The plasma frequency is Drude's, unscreened. All electrons are taken to have one mean free path λ, which isn't calculated. Correlations that make electrons heavier are left out."], "caution": "Some of these results are doubtful; see the notes after them.", "structure": {"cell": {"a": 14.292, "b": 4.689, "c": 4.599}, "sites": [["Ti", "8g", 0.108, 0.2304, 0.25], ["Pd", "4c", 0, 0.704, 0.25], ["Pd", "8g", 0.1946, 0.7192, 0.25]], "relaxed_in": "r²SCAN", "starting_structure": "a measured one from the Crystallography Open Database"}, "values": {"plasma_frequency_eV": 2.97, "rms_fermi_velocity_1e5_m_per_s": 2.8, "resistivity_times_mean_free_path_1e-16_ohm_m2": 17.3, "lowest_plasma_frequency_eV": 2.65, "highest_plasma_frequency_eV": 3.21, "resistivity_times_mean_free_path_along_best_axis_1e-16_ohm_m2": 14.9, "resistivity_times_mean_free_path_along_worst_axis_1e-16_ohm_m2": 22.4}, "ground_state": {"method": "r²SCAN", "program": "dft", "energy_above_hull_meV_per_atom": 0, "magnetic_order": "none"}, "notes_on_the_results": {"notes": ["The plasma frequency is 3.21 eV along c, 3.04 along b and 2.65 along a, with a root mean square of 2.97.", "The resistivity times λ is 14.9 × 10⁻¹⁶ Ω m² along c, 16.3 along b and 22.4 along a, with a harmonic mean of 17.3.", "These figures aren't quite converged: between the two densest k-meshes that were used, the lowest, the middle and the highest plasma frequency differ by 0.05, 0.07 and 0.16 eV, and their root mean square by 3%."]}, "run_times": {"this_property": ["r²SCAN single point with band energies, 8 runs (10 atoms, 288 k-points): from 8 s (bands at 99 k-points) to 42 s (bands at 758 k-points) on 16 vCPUs, summing to 2.9 min.", "BoltzTraP2, band interpolation and Boltzmann transport, 4 runs (10 atoms, 8 bands): from 3 s (99 irreducible k-points) to 15 s (1,515 irreducible k-points) on 4 vCPUs (AMD EPYC), summing to 26 s.", "Together these used 48 vCPU-minutes."]}}